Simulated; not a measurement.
{"material": "P6₃/mcm Ta₅N₆(0001) on P6₃/mmc Tl(0001)", "family": "joints between two conductors", "design": {"substrate": "Tl", "film": "Ta5N6", "fit": 1}, "method": "One abrupt interface between two stoichiometric slabs in vacuum, at 0 K, with the film strained to the substrate. Indices are on the axes of each space group's standard setting. Each crystal was relaxed beforehand in r²SCAN+rVV10 in VASP. The learned potential PET-MAD ranked its faces and endings, and with D3 chose the arrangement, and but for magnetic metals and some other magnets set the film's thinning and inner displacements and each slab's far face, which DFT holds as they are. r²SCAN+rVV10 in our DFT code (PAW, 480 eV, dipole correction) relaxed up to 6 Å on each side of the interface, and the same atoms of each slab alone, for up to three pairs of endings. The values are those of the pair with the highest work of separation less the cost of its two cuts, which is the potential's less what the bare slabs gain in DFT.", "check_against_measurements": {"summary": "The works were compared with published values for 30 pairs. The 6 pairs of solid elements, whose values rest on estimated surface energies, were 0.27 J/m² off (root mean square), but the 24 of a metal on a carbide, nitride or boride, mostly measured as liquid drops and then raised by 28% (the median by which the solid metals' calculated surface energies exceed their liquids' measured surface tensions), were 1.3 J/m² too high on average, and their differences hardly beat predicting none (1.15 against 1.26 J/m²). The work functions of 41 faces, nearly all of elements, were 0.31 eV off, and 0.11 eV too low on average. Works between other compounds, and the distance, are unchecked. About a fifth of the library was added after this comparison: most of its magnets, ordered alloys and semimetals, every crystal of over 24 atoms, and those with Pr, Nd or a noble gas.", "properties": {"work of separation": {"bar": "missed, with an error in a change of 1.18 J/m², against a bar of 0.45 and 1.44 for predicting no change", "least_change_taken_as_resolved": "1.45 J/m²"}, "contact potential": {"bar": "missed, with an error in a change of 0.41 eV, against a bar of 0.30 and 0.82 for predicting no change", "least_change_taken_as_resolved": "0.45 eV"}}}, "warnings": ["Nothing tests how far the two crystals would react in time, or whether this interface could be grown. Other faces, endings or oxygen contents can give very different values."], "substrate": {"formula": "Tl", "space_group": "P6_3/mmc", "lattice_lengths_A": [3.499, 3.499, 5.533], "face": "(0001)", "cells_in_the_ending": 1, "outer_planes_before_relaxing": "Tl, Tl at 2.8 Å", "bare_work_function_eV": 3.67}, "film": {"formula": "Ta5N6", "space_group": "P6_3/mcm", "lattice_lengths_A": [5.175, 5.175, 10.404], "face": "(0001)", "cells_in_the_ending": 1, "outer_planes_before_relaxing": "Ta, N₃ at 1.3 Å, Ta₃ at 2.6 Å (the cut goes through a plane of Ta₂, and leaves it partly filled, with Ta)", "on_the_relaxed_bare_face": "each element's outermost atom lies at a depth of 0.0 Å for Ta and 0.9 Å for N", "note": "The lattice lengths are the unstrained crystal's, and the bare levels the strained film's.", "bare_work_function_eV": 3.91}, "fit": "3 cells of Ta₅N₆(0001) on 7 of Tl(0001), with [01-10] along [5-4-10], in 74.2 Å² and 134 atoms; the film is strained by +3.3% and +3.3% in the plane and −2.4% along its normal", "values": {"work_of_separation_J_per_m2": 1.69, "shortest_distance_across_A": 2.89, "contact_potential_eV": 0.24}, "standard_errors": {}, "definitions": {"work_of_separation_J_per_m2": "The energy to part the interface into two relaxed slabs, with the film still strained.", "shortest_distance_across_A": "The shortest distance between an atom of the substrate and one of the film.", "contact_potential_eV": "The film's work function less the substrate's, on the bare faces that join."}, "search": ["the learned potential PET-MAD, with D3's dispersion, relaxed 32 placings, and has a work of separation of 1.72 J/m² for this one", "Tl ends, before relaxing and in one cell of its face, in Tl, Tl at 2.8 Å", "Ta₅N₆ ends, before relaxing and in one cell of its face, in Ta, N₃ at 1.3 Å, Ta₃ at 2.6 Å (the cut goes through a plane of Ta₂, and leaves it partly filled, with Ta)"], "other_endings": [], "bonding": "shortest distance across 2.89 Å (Ta–Tl, the film's atom first); contacts within 1.17 times their covalent radii and 0.7 Å of both atoms' shortest: Ta–Tl 16.2 per nm² at 2.89–3.57 Å", "structure": {"cell_A": [[-1.749, 9.09, 0.0], [-6.998, -6.06, 0.0], [0.0, 0.0, 43.2]], "symbols": "Tl Tl Tl Tl Tl Tl Tl Tl Tl Tl Tl Tl Tl Tl Tl Tl Tl Tl Tl Tl Tl Tl Tl Tl Tl Tl Tl Tl Tl Tl Tl Tl Tl Tl Tl Ta N N N Ta Ta Ta N N N Ta Ta N N N Ta Ta Ta N N N Ta Ta N N N Ta Ta Ta N N N Ta Ta N N N Ta Ta Ta N N N Ta Ta N N N Ta Ta Ta N N N Ta Ta N N N Ta Ta Ta N N N Ta Ta N N N Ta Ta Ta N N N Ta Ta N N N Ta Ta Ta N N N Ta Ta N N N Ta Ta Ta N N N Ta", "substrate_atoms": 35, "positions_from_the_learned_potential_A": [[-3.5, -2.02, 7.61], [-5.25, -1.01, 10.42], [-3.5, -2.02, 13.18], [-5.23, -0.98, 16.2], [-3.37, -1.78, 19.03], [-5.25, 1.01, 7.61], [-7.0, 2.02, 10.42], [-5.25, 1.01, 13.18], [-6.95, 1.98, 15.89], [-5.4, 1.02, 19.04], [-1.75, 1.01, 7.61], [-3.5, 2.02, 10.42], [-1.75, 1.01, 13.18], [-3.62, 2.1, 16.04], [-1.6, 1.12, 18.37], [-3.5, 4.04, 7.61], [-5.25, 5.05, 10.42], [-3.5, 4.04, 13.18], [-5.11, 5.17, 16.04], [-3.45, 4.08, 19.26], [-7.0, 4.04, 7.61], [-7.0, -4.04, 10.42], [-7.0, 4.04, 13.18], [-6.91, -3.96, 15.88], [-6.96, 3.94, 18.4], [-7.0, -2.02, 7.61], [-1.75, 5.05, 10.42], [-7.0, -2.02, 13.18], [-1.7, 4.91, 16.04], [-6.83, -2.15, 19.05], [-1.75, 7.07, 7.61], [-1.75, -1.01, 10.42], [-1.75, 7.07, 13.18], [-1.81, -0.97, 15.88], [-1.83, 7.15, 18.38], [-2.83, 1.07, 35.59], [-1.63, 4.5, 34.74], [-1.15, 1.41, 34.74], [-3.96, 2.36, 34.74], [-6.84, -1.34, 33.42], [-4.67, 0.7, 33.42], [-2.23, 2.85, 33.42], [-3.98, 2.37, 32.13], [-1.63, 4.48, 32.13], [-1.14, 1.42, 32.13], [-7.5, -2.97, 30.93], [-2.83, 1.07, 30.88], [-6.31, -4.25, 29.66], [-6.97, -1.29, 29.66], [-2.21, 2.71, 29.66], [-1.72, 4.43, 28.35], [-3.98, 2.48, 28.35], [-1.04, 1.37, 28.34], [-6.97, -1.29, 27.03], [-2.21, 2.71, 27.03], [-6.31, -4.26, 27.03], [-2.83, 1.07, 25.79], [-7.5, -2.97, 25.77], [-1.63, 4.47, 24.57], [-1.13, 1.42, 24.57], [-3.99, 2.37, 24.58], [-6.84, -1.34, 23.27], [-4.66, 0.7, 23.27], [-2.24, 2.84, 23.27], [-3.95, 2.35, 21.97], [-1.63, 4.52, 21.97], [-1.19, 1.4, 21.96], [-2.85, 1.07, 20.99], [-6.33, 5.11, 35.59], [-3.38, -0.55, 34.74], [-4.65, 5.45, 34.74], [-5.71, -2.69, 34.74], [-1.59, -0.33, 33.42], [-6.42, -4.35, 33.42], [-3.98, -2.2, 33.42], [-5.73, -2.68, 32.13], [-3.38, -0.57, 32.13], [-4.64, 5.46, 32.13], [-4.0, 7.13, 30.93], [-6.33, 5.11, 30.88], [-2.81, 5.85, 29.66], [-1.72, -0.28, 29.66], [-3.96, -2.34, 29.66], [-3.47, -0.62, 28.35], [-5.73, -2.57, 28.35], [-4.54, 5.41, 28.34], [-1.72, -0.28, 27.03], [-3.96, -2.34, 27.03], [-2.81, 5.84, 27.03], [-6.33, 5.11, 25.78], [-4.0, 7.13, 25.77], [-3.37, -0.58, 24.57], [-4.63, 5.47, 24.58], [-5.74, -2.68, 24.57], [-1.59, -0.32, 23.26], [-6.41, -4.35, 23.26], [-3.99, -2.2, 23.27], [-5.69, -2.71, 21.96], [-3.37, -0.52, 21.97], [-4.67, 5.44, 21.97], [-6.32, 5.13, 20.99], [-8.08, 0.06, 35.59], [-6.88, 3.49, 34.74], [-6.4, 0.4, 34.74], [-2.21, 7.41, 34.74], [-5.09, 3.71, 33.42], [-2.92, 5.75, 33.42], [-7.48, 1.84, 33.42], [-2.23, 7.42, 32.13], [-6.87, 3.47, 32.13], [-6.38, 0.41, 32.13], [-5.75, 2.08, 30.93], [-8.08, 0.06, 30.88], [-4.56, 0.8, 29.66], [-5.22, 3.76, 29.66], [-7.46, 1.7, 29.66], [-6.97, 3.42, 28.35], [-2.23, 7.53, 28.35], [-6.29, 0.36, 28.34], [-5.22, 3.76, 27.03], [-7.46, 1.7, 27.03], [-4.56, 0.79, 27.03], [-8.08, 0.06, 25.78], [-5.75, 2.08, 25.77], [-6.88, 3.46, 24.57], [-6.38, 0.42, 24.57], [-2.24, 7.43, 24.57], [-5.1, 3.71, 23.27], [-2.91, 5.76, 23.27], [-7.49, 1.84, 23.26], [-2.19, 7.38, 21.96], [-6.86, 3.53, 21.96], [-6.43, 0.39, 21.97], [-8.07, 0.05, 20.99]], "relaxed_positions_A": [[-3.5, -2.02, 7.61], [-5.25, -1.01, 10.42], [-3.5, -2.02, 13.18], [-5.26, -0.93, 16.14], [-3.38, -1.81, 18.97], [-5.25, 1.01, 7.61], [-7.0, 2.02, 10.42], [-5.25, 1.01, 13.18], [-6.98, 2.0, 15.85], [-5.38, 0.97, 19.09], [-1.75, 1.01, 7.61], [-3.5, 2.02, 10.42], [-1.75, 1.01, 13.18], [-3.63, 2.13, 16.0], [-1.6, 1.2, 18.38], [-3.5, 4.04, 7.61], [-5.25, 5.05, 10.42], [-3.5, 4.04, 13.18], [-5.09, 5.22, 16.02], [-3.43, 4.07, 19.19], [-7.0, 4.04, 7.61], [-7.0, -4.04, 10.42], [-7.0, 4.04, 13.18], [-6.84, -3.99, 15.93], [-6.82, 3.81, 18.42], [-7.0, -2.02, 7.61], [-1.75, 5.05, 10.42], [-7.0, -2.02, 13.18], [-1.67, 4.94, 16.07], [-6.81, -2.21, 19.07], [-1.75, 7.07, 7.61], [-1.75, -1.01, 10.42], [-1.75, 7.07, 13.18], [-1.82, -0.88, 15.88], [-1.92, 7.17, 18.38], [-2.83, 1.07, 35.55], [-1.63, 4.5, 34.69], [-1.15, 1.41, 34.7], [-3.96, 2.36, 34.7], [-6.84, -1.35, 33.38], [-4.67, 0.7, 33.38], [-2.23, 2.85, 33.38], [-3.98, 2.36, 32.08], [-1.63, 4.48, 32.09], [-1.14, 1.42, 32.08], [-7.5, -2.97, 30.89], [-2.83, 1.07, 30.84], [-6.31, -4.26, 29.62], [-6.97, -1.3, 29.62], [-2.21, 2.71, 29.62], [-1.72, 4.42, 28.3], [-3.98, 2.48, 28.3], [-1.04, 1.37, 28.3], [-6.97, -1.29, 26.99], [-2.21, 2.71, 26.99], [-6.31, -4.26, 26.99], [-2.83, 1.07, 25.68], [-7.5, -2.97, 25.8], [-1.63, 4.45, 24.56], [-1.12, 1.44, 24.55], [-4.01, 2.37, 24.56], [-6.85, -1.34, 23.24], [-4.67, 0.69, 23.24], [-2.26, 2.83, 23.24], [-3.98, 2.34, 21.96], [-1.63, 4.5, 21.96], [-1.18, 1.41, 21.95], [-2.86, 1.08, 20.98], [-6.33, 5.11, 35.55], [-3.38, -0.55, 34.69], [-4.65, 5.45, 34.7], [-5.71, -2.69, 34.7], [-1.59, -0.34, 33.38], [-6.42, -4.35, 33.38], [-3.98, -2.2, 33.38], [-5.73, -2.69, 32.08], [-3.38, -0.57, 32.09], [-4.64, 5.46, 32.08], [-4.0, 7.13, 30.89], [-6.33, 5.11, 30.84], [-2.81, 5.84, 29.62], [-1.72, -0.29, 29.62], [-3.96, -2.34, 29.62], [-3.47, -0.63, 28.3], [-5.73, -2.57, 28.3], [-4.54, 5.41, 28.3], [-1.72, -0.28, 26.99], [-3.96, -2.34, 26.99], [-2.81, 5.84, 26.99], [-6.33, 5.12, 25.67], [-4.0, 7.13, 25.8], [-3.38, -0.6, 24.56], [-4.62, 5.48, 24.55], [-5.76, -2.68, 24.55], [-1.6, -0.33, 23.22], [-6.42, -4.36, 23.23], [-4.01, -2.21, 23.23], [-5.72, -2.71, 21.95], [-3.38, -0.55, 21.95], [-4.67, 5.44, 21.95], [-6.34, 5.11, 20.98], [-8.08, 0.06, 35.55], [-6.88, 3.49, 34.69], [-6.4, 0.4, 34.7], [-2.21, 7.41, 34.7], [-5.09, 3.7, 33.38], [-2.92, 5.75, 33.38], [-7.48, 1.84, 33.38], [-2.23, 7.41, 32.08], [-6.88, 3.47, 32.09], [-6.39, 0.41, 32.08], [-5.75, 2.08, 30.89], [-8.08, 0.06, 30.84], [-4.56, 0.79, 29.62], [-5.22, 3.75, 29.62], [-7.46, 1.7, 29.62], [-6.97, 3.41, 28.3], [-2.24, 7.53, 28.3], [-6.29, 0.36, 28.3], [-5.22, 3.76, 26.99], [-7.46, 1.7, 26.99], [-4.56, 0.79, 26.99], [-8.08, 0.07, 25.67], [-5.75, 2.08, 25.8], [-6.88, 3.44, 24.56], [-6.37, 0.43, 24.55], [-2.26, 7.42, 24.55], [-5.1, 3.71, 23.24], [-2.92, 5.74, 23.24], [-7.51, 1.82, 23.23], [-2.22, 7.38, 21.95], [-6.87, 3.49, 21.96], [-6.43, 0.39, 21.95], [-8.09, 0.04, 20.97]], "largest_force_eV_per_A": 0.055}, "run_times": ["structure search with the learned potential PET-MAD and D3 (134 atoms): 321 s on 16 vCPUs (AMD EPYC).", "r²SCAN+rVV10 relaxation of a slab in our DFT code, 3 runs (35 to 134 atoms): 48 to 338 s each on 16 vCPUs (AMD EPYC).", "r²SCAN+rVV10 single point of a slab in our DFT code, 3 runs (35 to 134 atoms): 28 to 225 s each on 16 vCPUs (AMD EPYC)."]}